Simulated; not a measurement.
{"formula": "Ir2TiSi", "space_group": "Cmcm", "property": "relaxed structure and formation energy", "method": {"name": "r²SCAN", "program": "our DFT code", "known_error": "On alloys and other crystals with few anions or none in our tests, it missed measured formation enthalpies by 0.05 eV per atom and volumes by 1.5% on average. Its competing phases and elements may have used any of our builds. Put on one zero, their energies agreed within 0.13 meV per atom in nine of ten, but about one magnetic run in fifty ended in another state."}, "notes": ["A learned potential took the relaxation's first steps, and DFT finished it. No distortion of lower symmetry was looked for, except any that an order of spins or orbitals brings, so the crystal may be unstable against one.", "The values with spin–orbit coupling rest on a further run, with no atom moved and the spins started along c. All the others leave it out. In our tests on six compounds, our DFT code and VASP differed by 0.01 eV per atom on average in the coupling's effect on the formation energy.", "The hull is built from a list of measured and predicted phases of these elements, in the same method. Most of those were relaxed by a learned potential and then loosely by DFT, which in a few left the potential's cell as it was.", "In our tests the cohesive energies of 22 transition metals missed by 0.4 eV per atom on average, and a compound carries its elements' errors in proportion.", "The states at the Fermi level are averaged over about 0.1 eV.", "The formation energy is relative to fcc Ir, ω-Ti (lower in r²SCAN than its usual form) and diamond Si.", "Our list of phases has no other structure of this formula, so none was compared."], "caution": "Some of these results are doubtful; see the notes after them.", "structure": {"cell": {"a": 2.935, "b": 10.921, "c": 7.072}, "sites": [["Ir", "8f", 0, 0.129, 0.042], ["Ti", "4c", 0, 0.4737, 0.25], ["Si", "4c", 0, 0.7498, 0.25]], "relaxed_in": "r²SCAN", "before_relaxation": {"source": "a calculated one from the Alexandria database", "space_group": "Cmcm", "cell": {"a": 2.945, "b": 11, "c": 7.113}, "sites": [["Ir", "8f", 0, 0.1286, 0.0427], ["Ti", "4c", 0, 0.473, 0.25], ["Si", "4c", 0, 0.7512, 0.25]]}}, "values": {"formation_energy_eV_per_atom": -0.884, "energy_above_hull_meV_per_atom": 65, "cohesive_energy_eV_per_atom": 6.78, "band_gap_eV": 0.0, "states_at_fermi_level_per_eV_per_atom": 0.33, "unenhanced_sommerfeld_coefficient_mJ_per_K2_per_mol_of_atoms": 0.78, "density_g_per_cm3": 13.49, "volume_Å3_per_atom": 14.17, "magnetic_order": "antiferromagnetic", "kind_of_order_is_decided_in_this_method": false, "net_moment_μB_per_formula_unit": 0.0, "formation_energy_with_spin_orbit_eV_per_atom": -0.863, "band_gap_with_spin_orbit_eV": 0.0, "states_at_fermi_level_with_spin_orbit_per_eV_per_atom": 0.34, "dimensions_of_bonding": 3, "is_polar": false, "nearest_neighbours_Å": {"Ir–Si": 2.45, "Ir–Ti": 2.68}, "neighbours": {"Ir": "3 Si (1 at 2.45 and 2 at 2.46 Å), 4 Ti (2 at 2.68 and 2 at 2.77 Å) and 6 Ir at 2.88 to 3.08 Å", "Ti": "8 Ir (4 at 2.68 and 4 at 2.77 Å), 3 Si (2 at 2.85 and 1 at 3.02 Å) and 2 Ti at 2.93 Å", "Si": "6 Ir (2 at 2.45 and 4 at 2.46 Å), 3 Ti (2 at 2.85 and 1 at 3.02 Å) and 2 Si at 2.93 Å"}, "lowest_mixture_of_other_formulas": [{"formula": "Ti2Ir5Si", "space_group": "Pbam", "share_of_atoms": 0.5, "formation_energy_eV_per_atom": -0.914, "structure_is_from": "Alexandria"}, {"formula": "TiIrSi", "space_group": "Pnma", "share_of_atoms": 0.375, "formation_energy_eV_per_atom": -1.068, "structure_is_from": "the Materials Project"}, {"formula": "IrSi", "space_group": "Pnma", "share_of_atoms": 0.125, "formation_energy_eV_per_atom": -0.731, "structure_is_from": "the Materials Project"}], "energy_above_that_mixture_meV_per_atom": 65}, "notes_on_the_results": {"notes": ["The magnetic order is undecided, since the lowest states are too close to rank with confidence. DFT often gives a metal weak moments that the real one lacks, so this one's may not be real."]}, "run_times": {"relaxation_and_ground_state": ["The learned potential PET-MAD, first guess at the structure, which DFT may not use (8 atoms): 13 s on 4 vCPUs (AMD EPYC).", "Our DFT code, r²SCAN single point, 5 runs (8 atoms): from 9 s (288 k-points, light settings) to 19 s (320 k-points, spin-polarised, light settings) on 4 vCPUs (AMD EPYC), summing to 75 s.", "Our DFT code, r²SCAN single point, 10 runs (spin-polarised): from 12 s (16 atoms, 144 k-points, light settings) to 27 s (16 atoms, 160 k-points, light settings) on 16 vCPUs (AMD EPYC), summing to 2.7 min.", "Our DFT code, r²SCAN relaxation (8 atoms, 400 k-points, spin-polarised, 6 steps): 16 s on 16 vCPUs (AMD EPYC).", "Our DFT code, r²SCAN single point with band energies (16 atoms, 450 k-points, bands at 190 k-points, spin-polarised): 40 s on 16 vCPUs (AMD EPYC).", "Our DFT code, r²SCAN single point with density of states (16 atoms, 96 k-points, 768-point k-mesh for the density of states, spin-polarised): 23 s on 16 vCPUs (AMD EPYC).", "Our DFT code, r²SCAN+SOC single point with density of states (16 atoms, 96 k-points, 768-point k-mesh for the density of states): 80 s on 16 vCPUs (AMD EPYC).", "Together these used 92 vCPU-minutes."]}}